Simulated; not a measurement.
{"formula": "Sb2Te3", "space_group": "R-3m", "property": "a dopant's or impurity's charge states, levels and formation energy", "of": {"defect": "interstitial Mn"}, "series": ["Guests between the atoms in Sb2Te3 (R-3m)", "Mn between the atoms in different crystals"], "results": {"r²SCAN+rVV10": {"method": {"name": "r²SCAN+rVV10 supercell at one k-point, searched from several starting structures in PBEsol, corrected for its size, and set against HSE06's band edges, with the energies of the states that are stable or nearly so from a larger supercell of 95 atoms at four k-points", "program": "VASP 6.6.1 for the supercells and the alignment of the band edges, and our DFT code for the host's permittivities, gap in HSE06 and competing phases, with our own scripts for the search, the relaxations and the size correction", "known_error": "As it's run here, against 10 measured levels of interstitials (all in Si or Ge), this method was 0.08 eV off on average, or 7% of the gap (18% at worst), where guessing mid-gap is 27% off. Any that it didn't find in the gap (2) count as at its edge. That passed our mark. For impurities of all sorts it missed our pass mark in Ge, since it lacked over a fifth of the levels and it often mistook the change from one guest to another: 29 levels were 24% of the gap off on average, and mostly too high. The tests of the method as it's run here weren't blind: the calculation, and our rules for which values count, were refined after results on those cases had been seen, though nothing was fitted to them. Formation energies were checked only for 8 interstitial 3d metals in Si, and were 0.43 eV (16%) from measured ones on average, and mostly too low.", "formation_energies": "They are VASP's, all lowered by 0.02 eV, which is our DFT code's difference from it on single points at a charge of +2, each with its own elements. That is because VASP's PAW files here are lighter."}, "values": {"host_band_gap_in_HSE06_eV": 0.43, "stable_charges": [2, 1], "further_charges_may_be_stable": true, "transition_levels": [{"charges": "+2/+1", "above_valence_band_eV": null, "below_conduction_band_eV": null}], "formation_energy_with_fermi_level_at_valence_band_top_eV": {"+2": 0.68, "+1": null}, "formation_energy_with_fermi_level_in_mid_gap_eV": 1.11, "growth_for_these_energies": {"favours_the_defect": "most", "chemical_potentials_from_elements_at_0_K_eV": {"Mn": -1.04}, "in_equilibrium_with": ["elemental Sb", "solid MnTe from our own calculations"]}, "unpaired_electrons": {"+2": 5}}, "bader_charges": {"method": "Bader's partition of r²SCAN+rVV10's density in our DFT code, on VASP's structures and spins, in units of e. They are usually much smaller than formal charges.", "by_the_cell's_charge": {"+2": {"guest": 0.98, "nearest_neighbours": [{"element": "Sb", "count": 2, "mean_charge": 0.61, "in_the_perfect_crystal": 0.59}, {"element": "Te", "count": 6, "mean_charge": -0.44, "in_the_perfect_crystal": -0.35}]}}}, "second_code": {"method": "Our DFT code repeated the stable states in r²SCAN+rVV10 as single points on VASP's structures and spins, with its own PAW files and its own energies of the elements. It then searched each for a lower electronic state, with the spin free and the atoms held. The structures, the band edges, any change in a larger supercell and any hydrogen-like estimate are taken from the first calculation, so those aren't checked.", "formation_energy_from_the_elements_in_mid_gap": {"VASP_eV": 0.09, "dft_eV": 0.07}, "search_by_charge": {"+2": "It found no state more than 0.05 eV lower."}}}, "HSE06": {"method": {"name": "HSE06 supercell at one k-point, with the atoms relaxed from where r²SCAN+rVV10 left them after a search in PBEsol, and corrected for its size, with r²SCAN+rVV10's changes of energy in a larger supercell of 95 atoms at four k-points", "program": "Our DFT code, after the semilocal runs in VASP 6.6.1, with our own scripts for the search, the relaxations and the size correction", "known_error": "As it's run here, against 9 measured levels of interstitials (all in Si or Ge), this method was 0.13 eV off on average, or 12% of the gap (28% at worst), where guessing mid-gap is 26% off. Any that it didn't find in the gap (2) count as at its edge. That missed our pass mark, since it lacked over a fifth of the levels. It gave no value for 1 more. For impurities of all sorts it missed our pass mark in Ge, since it lacked over a fifth of the levels and it often mistook the change from one guest to another: 30 levels were 24% of the gap off on average, and mostly too high. The tests of the method as it's run here weren't blind: the calculation, and our rules for which values count, were refined after results on those cases had been seen, though nothing was fitted to them."}, "values": {"host_band_gap_eV": 0.47, "stable_charges": null, "transition_levels": [{"charges": "+2/+1", "above_valence_band_eV": null, "below_conduction_band_eV": null}, {"charges": "+1/0", "above_valence_band_eV": null, "below_conduction_band_eV": null}]}}, "DD-RSH-CAM": {"method": {"name": "DD-RSH-CAM supercell at one k-point, with the atoms relaxed from where r²SCAN+rVV10 left them after a search in PBEsol, and also from where the other hybrid did, and corrected for its size, with r²SCAN+rVV10's changes of energy in a larger supercell of 95 atoms at four k-points", "program": "Our DFT code, after the semilocal runs in VASP 6.6.1, with our own scripts for the search, the relaxations and the size correction", "known_error": "As it's run here, against 9 measured levels of interstitials (all in Si or Ge), this method was 0.23 eV off on average, or 20% of the gap (54% at worst), and mostly too high, where guessing mid-gap is 26% off. Any that it didn't find in the gap (2) count as at its edge. That missed our pass mark, since it lacked over a fifth of the levels. It gave no value for 1 more. For impurities of all sorts it missed our pass mark in Ge, since it lacked over a fifth of the levels and it often mistook the change from one guest to another: 30 levels were 23% of the gap off on average, and mostly too high. The tests of the method as it's run here weren't blind: the calculation, and our rules for which values count, were refined after results on those cases had been seen, though nothing was fitted to them."}, "values": {"host_band_gap_eV": 0.28, "stable_charges": null, "transition_levels": [{"charges": "+2/+1", "above_valence_band_eV": null, "below_conduction_band_eV": null}, {"charges": "+1/0", "above_valence_band_eV": null, "below_conduction_band_eV": null}]}}}, "agreement": "This defect has settled charges or levels only in r²SCAN+rVV10, so no other functional confirms them.", "formation_energy_from_the_elements_in_mid_gap": {"about": "The guest comes from its element at 0 K, and any atom that it replaces returns to its own, so no compound limits their chemical potentials. The Fermi level is in the middle of HSE06's gap, and each method has its own lowest charge there. The elements have r²SCAN's structures and magnetic orders in each method, but for weak moments and moves worth under 0.05 eV, and any change that r²SCAN found in a larger supercell is added in each. Unless it's noted otherwise, the r²SCAN and rev-vdW-DF2 values are VASP's, shifted by our DFT code's difference from it on single points in r²SCAN. The HSE06 value comes from the same code and supercells as its levels, with no dispersion forces. The rev-vdW-DF2 value comes from single points in VASP on r²SCAN's structures and spins, at each charge within 0.5 eV of the lowest in r²SCAN. HSE06's and rev-vdW-DF2's formation energies haven't been checked against measurements.", "r²SCAN+rVV10": {"program": "VASP, shifted towards our DFT code", "charge": 2, "energy_eV": 0.07}, "HSE06": {"no_value": "It isn't settled in this method."}, "rev-vdW-DF2": {"program": "VASP, shifted towards our DFT code", "charge": 2, "energy_eV": 0.81}, "agreement": {"on_the_sign": "too near zero to tell", "spread_eV": 0.74, "spread_as_percent_of_the_mean_size": 168}}, "explaining_quantities": {"about": "These are for the first supercell, and the charges that came out stable, except those whose energy is only an estimate. Each functional relaxes from the last one's structure, and stops once it's predicted to gain under 8 meV more (16 in r²SCAN, after its first step), so distances may be a few hundredths of an Å off its own minimum, or still the last one's. One k-point can split bonds that should be equal, by as much as 6% for a soft centre in a narrow gap, and so a splitting of that size doesn't show a real distortion. A guest's move off its site may be false too. Orbitals are Kohn–Sham ones at the supercell's one k-point, which misses the band edges, and count from that functional's own valence-band top with no correction for the cell's charge, so they aren't transition levels. The nearest atoms needn't all be bonded.", "host_band_edges_on_r²SCAN+rVV10's_structure_with_the_mean_potentials_aligned": {"r²SCAN+rVV10": {"valence_band_top_eV": 0.0, "conduction_band_bottom_eV": 0.26}, "HSE06": {"valence_band_top_eV": -0.16, "conduction_band_bottom_eV": 0.27}}, "host_static_permittivity_in_r²SCAN_principal_values": [32.1, 232.4, 232.4], "r²SCAN+rVV10": {"moments_and_shares": "within VASP's atomic spheres", "by_charge": {"+2": {"nearest_atoms_Å": {"Te": [2.85, 2.86, 2.87, 2.89, 2.89, 2.94], "Sb": [3.35, 3.39]}, "largest_move_of_a_host_atom_Å": 0.2, "the_cell's_moment_μB": 5, "moment_on_the_guest_μB": 4.28, "highest_filled_orbital": {"eV": -0.3, "percent_on_the_guest": 1}, "lowest_empty_orbital": {"eV": 0.33, "percent_on_the_guest": 2}}}}, "HSE06": {"moments_and_shares": "Hirshfeld's and Voronoi's, in our DFT code", "by_charge": {"+2": {"is_settled": false, "nearest_atoms_Å": {"Te": [2.88, 2.89, 2.9, 2.91, 2.92, 2.95], "Sb": [3.36, 3.4]}, "largest_move_of_a_host_atom_Å": 0.19, "the_cell's_moment_μB": 5, "moment_on_the_guest_μB": 4.51, "highest_filled_orbital": {"eV": -0.29, "percent_on_the_guest": 1}, "lowest_empty_orbital": {"eV": 0.58, "percent_on_the_guest": 2}}}}, "DD-RSH-CAM": {"moments_and_shares": "Hirshfeld's and Voronoi's, in our DFT code", "by_charge": {"+2": {"is_settled": false, "nearest_atoms_Å": {"Te": [2.91, 2.92, 2.93, 2.94, 2.94, 2.97], "Sb": [3.36, 3.39]}, "largest_move_of_a_host_atom_Å": 0.2, "the_cell's_moment_μB": 5, "moment_on_the_guest_μB": 4.67, "highest_filled_orbital": {"eV": -0.32, "percent_on_the_guest": 1}, "lowest_empty_orbital": {"eV": 0.4, "percent_on_the_guest": 2}}}}}, "structure": {"host": {"relaxed_in": "r²SCAN+rVV10", "relaxed_by": "our DFT code", "cell": {"a": 4.286, "c": 30.922}, "sites": [["Sb", "6c", 0, 0, 0.3973], ["Te", "3a", 0, 0, 0], ["Te", "6c", 0, 0, 0.2145]], "starting_structure": "a measured one from the Crystallography Open Database"}, "defect_in_r²SCAN+rVV10": {"supercell_vectors_Å": [[10.716, -3.712, 0.0], [-4.286, 2.475, -10.307], [0.0, 14.849, 0.0]], "the_16_nearest_atoms_from_the_guest_by_charge_Å": {"+2": [["Te", 2.07, -1.2, -1.55], ["Te", -2.1, 1.24, 1.49], ["Te", 2.11, 1.25, 1.49], ["Te", -2.14, -1.2, -1.53], ["Te", -0.01, -2.46, 1.51], ["Te", -0.01, 2.49, -1.56], ["Sb", -0.04, 0.03, 3.35], ["Sb", 0.02, 0.02, -3.39], ["Te", -4.28, -2.5, 1.45], ["Te", 4.31, -2.49, 1.43], ["Te", 4.27, 2.54, -1.49], ["Te", -0.03, -4.97, -1.49], ["Te", 0.01, 5.02, 1.47], ["Te", -4.33, 2.53, -1.48], ["Sb", 2.18, -3.7, 3.16], ["Sb", 4.32, -0.02, 3.16]]}}}, "notes": {"on all the methods": ["Charges from +5 to +1 were calculated, in a supercell of 50 atoms whose images lie 11.3 Å apart. There, at one mean-value k-point, away from Γ, VASP relaxed 95 defect structures with PBEsol, and then, with r²SCAN+rVV10, the best at each charge that the defect held. A relaxation stops, often at its first step in the second functional, once it is predicted to gain under 4 meV more in the first or 8 meV in the second (16 after its first step), and that gain is counted. One that runs out of steps may have up to 50 meV left. The size correction (after Kumagai and Oba) uses a static permittivity of 32 to over 200 by axis. Across a direct gap of only 0.29 eV that permittivity may be too large, and so the correction too small. It may also be unconverged. Of the structures in PBEsol, 48 began from random places, at charges of +2 and +1, and three of these came to no usable end. An earlier best structure at each such charge was also relaxed further in PBEsol, towards a tolerance of 0.2 meV. Where PBEsol left other forms near the best there, the lowest few were relaxed in r²SCAN+rVV10 too. Last, two in PBEsol began from the best structure of a nearby charge. That stage found no clearly lower state that is counted.", "Only its likeliest places and some random ones were calculated, so a lower one may have been missed.", "A guest that takes a host atom's site, and leaves that atom between the others, can count as this defect too, but the search often misses such forms. The values aren't compared with those of the two as separate defects, which may cost less.", "Only the nearest neighbours are listed, so longer bonds may be left out.", "Every value leaves out spin–orbit coupling, which in r²SCAN+rVV10 narrows the host's gap by 0.16 eV (59%).", "The host was relaxed with its symmetry kept. On a coarser k-mesh that both codes took, VASP's gap with the supercell's PAW files differs from our DFT code's in HSE06 by −0.080 eV (−18.4%), and in DD-RSH-CAM by −0.078 eV (−27.9%). The conduction-band bottom is set by our DFT code's gap, so depths below it from VASP's cells would change by as much against VASP's own.", "DD-RSH-CAM's share of exact exchange comes from the electronic permittivity in r²SCAN, and wasn't made self-consistent. Fitted to the screening in the random-phase approximation on r²SCAN's bands, its inverse range is 1.18 Å⁻¹.", "Spin–orbit coupling closes the host's gap in r²SCAN, or nearly does, and may invert its bands, so that gap's change may understate how far the edges move.", "The search can still miss a lower structure. In 91 settled defects of a random sample, twelve further random starting structures at each charge that they held lowered the least energy at some Fermi level by over 0.1 eV in 11, in r²SCAN's first supercell. The median of those falls was 0.4 eV (17% of the gap), and the largest 1.9 eV. Counting unstable charges too, 27 of 424 states fell by over 0.1 eV. This record's search had one more round than was tested there, and how often that still misses a structure wasn't measured.", "To scale any error here, 0.1 eV is 23% of this crystal's gap in HSE06. The tests and other runs of ours that the methods' notes cite mostly used earlier builds of the programs."], "on r²SCAN+rVV10": ["Aligned by the mean electrostatic potential, HSE06's valence-band top lies 0.16 eV below r²SCAN+rVV10's, and its conduction-band bottom 0.02 eV above r²SCAN+rVV10's, whose gap is 0.26 eV with the supercell's settings. Unless it is said below, a deep level stays put while those edges move, so its depth changes by that edge's shift.", "With r²SCAN+rVV10, VASP also relaxed the states that are stable or nearly so in a larger supercell, of 95 atoms whose images lie 14.9 Å apart, and corrected them likewise. That changed their energies by +0.03 eV at +2 and +0.10 eV at +1. In that cell they and the perfect crystal were last relaxed with four k-points in place of one, which by itself changed their energies by up to 0.01 eV. The results include those changes, while the structures are the first cell's. Any other charge takes the change of the nearest one that was repeated. Counting from the valence-band top, the first cell alone gave (+2/+1) not settled; (+1/0) not settled.", "The level (+2/+1) isn't given: a further electron may well be held like the one before it, but this method can't show how deeply. It isn't known whether the defect can turn negative.", "At a charge of +2, with five unpaired electrons and 94% of the atoms' spin on one Mn, it has 6 Te at 2.85 to 2.94 Å and 2 Sb at 3.35 to 3.39 Å.", "From its element at 0 K, whatever else that would form, it costs 1.04 eV less.", "Where Mn has a partly filled d or f shell, its levels are less sure, since r²SCAN misplaces such a shell.", "These further numbers aren't settled. By r²SCAN+rVV10's own states, at +5, +4, +3, +2 and +1, (+2/+1) lies 0.13 eV inside the conduction band.", "Whether a charge more negative than +1 is stable isn't known, since that turns on an energy that this method can't give.", "These numbers aren't settled, and are only for information. With the Fermi level at the valence-band top, the formation energy came out at 1.10 eV or less at a charge of +1 and 1.53 eV or less at 0. A bound isn't a run's energy, but that of the next charge with a weakly bound carrier added.", "The chemical potentials rest on energies at 0 K in r²SCAN+rVV10, by our DFT code, of the elements, the host and any competing phases, each relaxed within its symmetry and searched for lower magnetic states in small cells. Those phases were picked from lists of known and predicted crystals by earlier calculations and learned potentials' estimates, so one may have been missed. Unmeasured cells that seem to be only the host with a little of the guest weren't counted."], "on HSE06": ["Our DFT code then relaxed the perfect cell and two of the defect's structures in HSE06, on the same lattice but without dispersion forces. The perfect cell's atoms moved by up to 0.03 Å, which gained 0.04 eV, and the defect's structures were given the same moves beforehand. The valence-band top and the gap of 0.47 eV are HSE06's by our DFT code for the crystal's own cell, whose atoms were relaxed likewise, but on a k-mesh and with its symmetry kept. That widened the gap by 0.04 eV.", "At each structure's end our DFT code searched for a lower electronic state, with the net spin free. The atoms were held in that search, so it can miss a state that is lower only once they have moved. For the states that count it found none more than 0.03 eV lower.", "With r²SCAN+rVV10, VASP also relaxed the states that are stable or nearly so in a larger supercell, of 95 atoms whose images lie 14.9 Å apart, and corrected them likewise. That changed their energies by +0.03 eV at +2 and +0.10 eV at +1. In that cell they and the perfect crystal were last relaxed with four k-points in place of one, which by itself changed their energies by up to 0.01 eV. HSE06 wasn't run in that cell, and its energies at those charges are given the same changes. Any other charge takes the change of the nearest one that was repeated.", "As the Fermi level rises through the gap, the defect's charge seems to go from +2 to +1, then 0. (+2/+1) isn't settled: at a charge of +1, a further electron may well be held like the one before it, but this method can't show by how much. (+1/0) isn't settled: at a charge of +1, a further electron may well be held like the one before it, but this method can't show by how much. It isn't known whether the defect can turn negative.", "Counting from the valence-band top, the study from r²SCAN+rVV10's energies, in HSE06's gap of 0.43 eV on r²SCAN's structure, has (+2/+1) not settled; (+1/0) not settled. Not all of that study's levels are settled.", "At a charge of +2, with five unpaired electrons and 90% of the atoms' spin on one Mn, it has 6 Te at 2.88 to 2.95 Å and 2 Sb at 3.36 to 3.40 Å.", "The defect's own relaxation in HSE06 gained 0.01 eV at +2 and 0.08 eV at +1.", "Where Mn has a partly filled d or f shell, its levels are less sure, since its starting structures and spins come from semilocal functionals, and a hybrid too can misplace such a shell.", "These further numbers aren't settled. By HSE06's own states, at +2 and +1, (+2/+1) lies 0.20 eV inside the conduction band."], "on DD-RSH-CAM": ["Our DFT code then relaxed the perfect cell and three of the defect's structures in DD-RSH-CAM, on the same lattice but without dispersion forces. The perfect cell's atoms moved by up to 0.01 Å, which gained 0.00 eV, and the defect's structures were given the same moves beforehand. The valence-band top and the gap of 0.28 eV are DD-RSH-CAM's by our DFT code for the crystal's own cell, whose atoms were relaxed likewise, but on a k-mesh and with its symmetry kept. That hardly changed the gap. DD-RSH-CAM's share of exact exchange falls from 100% at short range to 3% at long range, which is the inverse of the crystal's electronic permittivity, and is half way between at 0.4 Å.", "At each structure's end our DFT code searched for a lower electronic state, with the net spin free. The atoms were held in that search, so it can miss a state that is lower only once they have moved. For the states that count it found none more than 0.03 eV lower.", "At a charge of +1 the defect was also relaxed from the structure and spin that it has in HSE06, which gave no clearly lower state that it holds tightly.", "With r²SCAN+rVV10, VASP also relaxed the states that are stable or nearly so in a larger supercell, of 95 atoms whose images lie 14.9 Å apart, and corrected them likewise. That changed their energies by +0.03 eV at +2 and +0.10 eV at +1. In that cell they and the perfect crystal were last relaxed with four k-points in place of one, which by itself changed their energies by up to 0.01 eV. DD-RSH-CAM wasn't run in that cell, and its energies at those charges are given the same changes. Any other charge takes the change of the nearest one that was repeated.", "As the Fermi level rises through the gap, the defect's charge seems to go from +2 to +1, then 0. (+2/+1) isn't settled: at a charge of +1, a further electron may well be held like the one before it, but this method can't show by how much. (+1/0) isn't settled: at a charge of +1, a further electron may well be held like the one before it, but this method can't show by how much. It isn't known whether the defect can turn negative.", "Counting from the valence-band top, the study from r²SCAN+rVV10's energies, in HSE06's gap of 0.4 eV, has (+2/+1) not settled; (+1/0) not settled. Not all of that study's levels are settled.", "At a charge of +2, with five unpaired electrons and 94% of the atoms' spin on one Mn, it has 6 Te at 2.91 to 2.97 Å and 2 Sb at 3.36 to 3.39 Å.", "In DD-RSH-CAM some of the charge is in a band at a charge of +1, so that state is left out.", "The defect's own relaxation in DD-RSH-CAM gained 0.04 eV at +2.", "Where Mn has a partly filled d or f shell, its levels are less sure, since its starting structures and spins come from semilocal functionals, and a hybrid too can misplace such a shell.", "These further numbers aren't settled. A state at a charge of +1 isn't counted, since some of the charge is in a band. If it is counted, then by DD-RSH-CAM's own states, at +2 and +1, (+2/+1) lies 0.17 eV inside the conduction band. The energy of so spread an electron depends on the cell. At its one k-point, the perfect crystal's lowest empty level lies 0.16 eV above the conduction-band bottom, and the electron gains up to 0.05 eV by exchange with itself."]}, "run_times": ["HSE06 single point, with a search for lower states, in our DFT code (50 atoms): 352 s on 8 vCPUs (AMD EPYC).", "HSE06 relaxation, with a search for lower states, in our DFT code, 3 runs (50 to 51 atoms): 427 to 1,713 s each on 8 vCPUs (Intel Xeon).", "HSE06 band edges of the host in our DFT code, 2 runs (5 atoms): 14 to 17 s each on 16 vCPUs (AMD EPYC, Intel Xeon).", "HSE06 relaxation of the host's own cell in our DFT code (5 atoms): 22 s on 8 vCPUs (Intel Xeon).", "DD-RSH-CAM single point, with a search for lower states, in our DFT code (50 atoms): 689 s on 8 vCPUs (Intel Xeon).", "DD-RSH-CAM relaxation, with a search for lower states, in our DFT code, 4 runs (50 to 51 atoms): 562 to 3,451 s each on 8 vCPUs (Intel Xeon).", "DD-RSH-CAM band edges of the host in our DFT code, 2 runs (5 atoms): 16 to 19 s each on 16 vCPUs (AMD EPYC, Intel Xeon).", "DD-RSH-CAM relaxation of the host's own cell in our DFT code (5 atoms): 43 s on 8 vCPUs (Intel Xeon).", "HSE06 single point of a reference in our DFT code (29 atoms): 716 s on 8 vCPUs (AMD EPYC).", "r²SCAN+rVV10 single point, with a search for lower states, in our DFT code, 2 runs (50 to 51 atoms): 139 to 365 s each on 8 vCPUs (Intel Xeon).", "r²SCAN+rVV10 single point of a reference in our DFT code (29 atoms): 79 s on 8 vCPUs (AMD EPYC)."]}